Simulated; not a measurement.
{"material": "amorphous SiO₂/largely crystalline HfO₂ with an oxide layer of 75% Tc and 25% Be", "family": "dipole layers between amorphous silica and largely crystalline hafnia", "design": {"dopant": "Be", "codopant": "Tc", "share": 75}, "added_cations_1e14_per_cm2": {"Be": 1.81, "Tc": 5.44}, "method": "Learned potentials made this structure. NEP89 quenched the two films, and PET-MAD relaxed them, and then, with every mass set to 25 u, melted the middle of the stack at 5000 K, held it at 3200 K for 4.5 ps, cooled it to 1400 K in 9 ps and then to 100 K, and relaxed it. r²SCAN at 500 eV (PAW, Γ point, dipole correction) then relaxed it for up to 12 steps, towards 0.12 eV/Å. Atoms tagged 0 stayed where the potentials put them, and those tagged 2 moved as one body. The undoped stacks' and crystalline oxides' values were calculated beforehand in the DFT code, with the same PAW files. A threshold shift is the vacuum step of a blank, which is the same stack with a layer of HfO₂, less this stack's. In trials with Tc alone, no chain of bonds joined the silica to the hafnia in 8 of 11 cells. The shift of such a cell is that of two separate faces with the oxide between them, and not of a bonded gate stack.", "check_against_measurements": "This method missed its check: for six elements, differences between mean shifts were 0.32 V off, where 0.25 was allowed and predicting no change gives 0.44. That supports a large change's direction, and not its size. The other quantities are unchecked. No measured shift was compared for Be. No measured shift was compared for Tc.", "limits": "There is no silicon channel, gate metal or fixed charge, and the layer was put at the interface by hand. The potentials have no explicit long-range electrostatics. PET-MAD's energies favour large dipoles more than r²SCAN's do, so it probably exaggerates differences between layers. The slab's free faces can set its gap. The melt's height is fixed by an assumed volume for each oxide, which the added thickness mostly repeats.", "note": "This is one small glass. Its step scatters from glass to glass by 0.6 to 1.2 V, depending on the layer, so only the mean of many is a prediction. A state's shares are as the DFT code divides it among the atoms, and another division would give other shares.", "zero_of_the_shifts": "The blank only adds HfO₂ to HfO₂, which should shift nothing, yet its vacuum step lies 0.26 ± 0.05 V from that of the stack with no layer, for an unknown cause. So the zero of these shifts is unsure by about that much, and those from the blank were mostly more negative than the measured ones.", "r2SCAN": {"vacuum_step_hafnia_less_silica_eV": -1.287, "slab_gap_eV": 1.994, "highest_filled_state_shares": {"Si": 0.0, "O": 0.95, "Hf": 0.05, "Be": 0.0, "Tc": 0.0}, "lowest_empty_state_shares": {"Si": 0.0, "O": 0.49, "Hf": 0.03, "Be": 0.0, "Tc": 0.48}, "threshold_shift_V": 0.325, "largest_force_left_eV_per_angstrom": 0.151, "dopants": {"Be": {"effective_coordination_number": 3.45, "oxygen_bond_angstrom": 1.634, "share_of_its_oxygens_on_Si": 0.0, "share_of_its_oxygens_on_Hf": 0.86}, "Tc": {"effective_coordination_number": 3.84, "oxygen_bond_angstrom": 1.709, "share_of_its_oxygens_on_Si": 0.0, "share_of_its_oxygens_on_Hf": 0.3}}, "Si_O_Si_bridges": 48, "oxygens_on_one_Si": 0, "O_O_bonds": 0}, "structure_from_the_learned_potentials": {"cell_angstrom": [10.5, 10.5, 31.0], "elements": "Si O Si O O Si Si O Si O O O O Si O Si O O O O Si O Si O O Si Si Si O O O O Si O O Si O O O Si O O O Si O Si O O O O O O O Si Si O O O O O O O Si Si Si O Si O O Si O O Hf Hf Hf Hf Hf O O O Hf Hf O Hf Hf O O O O O O Hf O O O O O O Hf Hf O Hf O O O O O O Hf O O O Hf O Hf O Hf Hf O O O O O Hf O Hf O O O O O Hf Hf O Hf Hf O O O O O O O O O O O Be O O Tc O O O O O O O O O O O Tc O O O Tc O O Tc Tc O Be O Tc", "tags": "1111001010010000000001011110000101010010101000101011001100011111111100112221222221112211211212121111121211121212221211212212121212211221211121221111111111111111111111111111111", "positions_angstrom": [[7.029, 4.747, 9.009], [5.122, 2.407, 11.754], [1.321, 0.897, 11.512], [1.118, 9.955, 12.281], [0.617, 8.298, 5.668], [5.634, 7.336, 8.349], [5.333, 4.0, 11.366], [6.863, 6.361, 8.799], [10.24, 9.169, 11.828], [8.092, 10.269, 7.745], [0.619, 5.64, 5.804], [5.034, 8.066, 9.655], [3.835, 1.949, 5.178], [0.667, 4.243, 6.634], [4.625, 6.351, 7.523], [8.202, 0.136, 6.15], [4.425, 3.103, 7.42], [7.179, 9.641, 5.338], [0.771, 4.534, 8.233], [8.822, 2.155, 8.379], [4.677, 1.736, 8.258], [5.675, 4.181, 9.762], [8.435, 2.931, 7.012], [2.528, 8.874, 9.553], [6.648, 4.562, 12.172], [2.917, 6.01, 11.413], [4.05, 1.315, 11.163], [1.352, 7.004, 6.264], [7.817, 1.752, 6.027], [5.42, 7.312, 5.177], [9.778, 3.491, 6.312], [10.39, 9.1, 10.186], [3.579, 0.453, 5.821], [8.214, 2.56, 12.159], [2.006, 3.444, 6.202], [3.826, 8.71, 10.521], [9.753, 10.49, 5.67], [1.272, 7.04, 7.898], [3.452, 7.548, 11.61], [5.799, 8.831, 5.743], [4.29, 10.174, 11.148], [2.869, 7.014, 5.716], [2.681, 1.594, 12.01], [7.788, 0.97, 8.793], [6.238, 1.427, 8.582], [0.658, 9.84, 6.166], [8.202, 4.369, 10.078], [2.009, 0.063, 5.611], [0.008, 6.206, 10.148], [0.725, 9.852, 7.775], [8.11, 0.708, 10.329], [9.063, 10.2, 12.35], [3.978, 0.544, 7.399], [3.627, 3.347, 6.024], [10.48, 6.163, 11.781], [1.45, 0.657, 9.91], [5.976, 8.555, 7.336], [4.214, 4.76, 5.425], [7.401, 4.099, 7.535], [1.515, 5.813, 12.243], [10.075, 7.65, 12.349], [3.881, 1.812, 9.641], [8.166, 4.138, 11.703], [1.148, 5.889, 9.043], [8.934, 1.194, 11.647], [4.039, 4.89, 11.782], [1.145, 9.691, 9.306], [9.371, 5.072, 12.273], [4.566, 9.791, 5.26], [4.319, 6.324, 5.92], [10.468, 1.761, 11.639], [2.553, 5.761, 9.837], [6.79, 4.337, 24.292], [9.378, 2.584, 25.39], [4.127, 9.586, 25.383], [10.318, 2.594, 21.618], [9.38, 9.584, 25.388], [8.231, 0.838, 25.816], [5.381, 6.085, 23.807], [2.659, 6.086, 24.002], [1.544, 4.337, 24.294], [5.244, 6.052, 21.705], [6.48, 7.846, 22.196], [7.827, 0.872, 20.434], [9.377, 6.083, 25.389], [5.421, 4.34, 25.766], [9.044, 9.502, 20.065], [4.035, 4.33, 21.976], [0.171, 7.839, 25.756], [1.299, 7.887, 22.132], [6.528, 4.333, 22.241], [1.544, 7.838, 24.286], [0.248, 1.355, 15.654], [8.229, 4.337, 25.818], [1.358, 6.067, 20.268], [0.17, 4.332, 25.764], [7.461, 0.562, 18.288], [6.51, 0.836, 22.111], [2.644, 4.404, 20.513], [10.033, 8.18, 18.665], [0.946, 8.954, 19.857], [6.793, 7.832, 24.288], [5.308, 9.344, 17.573], [2.656, 2.589, 24.006], [6.499, 9.539, 20.255], [3.841, 2.651, 20.097], [7.901, 8.196, 18.204], [0.132, 2.579, 23.808], [5.291, 2.641, 21.672], [7.911, 6.083, 23.996], [2.777, 7.549, 18.177], [5.378, 2.595, 23.807], [6.794, 0.837, 24.288], [2.656, 9.588, 23.995], [10.368, 9.52, 21.687], [5.42, 0.838, 25.755], [2.683, 1.014, 20.411], [5.08, 9.633, 21.696], [8.23, 7.83, 25.816], [9.394, 6.758, 19.868], [7.906, 2.589, 24.001], [2.98, 7.841, 25.813], [6.875, 5.938, 20.452], [4.127, 2.588, 25.392], [9.185, 7.826, 22.064], [1.541, 0.837, 24.288], [7.382, 9.724, 15.898], [2.98, 0.835, 25.814], [1.218, 4.319, 22.134], [0.129, 9.588, 23.802], [5.421, 7.837, 25.759], [2.641, 7.763, 20.484], [7.706, 7.802, 20.59], [2.98, 4.34, 25.823], [4.129, 6.088, 25.392], [10.356, 6.061, 21.635], [5.38, 9.583, 23.8], [4.042, 7.858, 21.928], [1.282, 0.756, 21.888], [9.155, 4.334, 21.42], [0.136, 6.082, 23.809], [9.21, 0.799, 21.988], [0.17, 0.832, 25.762], [7.903, 9.584, 24.006], [5.127, 1.026, 14.832], [3.514, 9.674, 20.169], [7.107, 6.283, 15.196], [7.536, 4.332, 20.983], [9.501, 4.54, 15.349], [9.51, 1.93, 19.81], [5.537, 5.717, 15.345], [10.419, 3.354, 17.749], [5.459, 3.869, 15.192], [2.381, 6.065, 15.782], [4.021, 0.928, 21.914], [2.493, 4.698, 18.202], [3.877, 6.077, 20.168], [4.85, 1.977, 17.379], [7.882, 2.646, 16.523], [1.282, 2.774, 20.123], [2.376, 10.172, 16.042], [4.61, 6.444, 14.152], [4.595, 2.324, 15.749], [8.158, 5.11, 17.679], [1.341, 1.083, 18.297], [10.355, 9.489, 17.043], [8.981, 3.904, 16.822], [0.343, 6.589, 17.505], [4.919, 6.142, 16.864], [6.962, 9.588, 17.507], [2.053, 6.174, 17.413], [6.943, 2.761, 20.425], [0.228, 2.384, 18.927], [2.934, 2.525, 15.525], [0.989, 0.308, 16.723]]}, "structure_after_r2SCAN": {"cell_angstrom": [10.5, 10.5, 31.0], "elements": "Si O Si O O Si Si O Si O O O O Si O Si O O O O Si O Si O O Si Si Si O O O O Si O O Si O O O Si O O O Si O Si O O O O O O O Si Si O O O O O O O Si Si Si O Si O O Si O O Hf Hf Hf Hf Hf O O O Hf Hf O Hf Hf O O O O O O Hf O O O O O O Hf Hf O Hf O O O O O O Hf O O O Hf O Hf O Hf Hf O O O O O Hf O Hf O O O O O Hf Hf O Hf Hf O O O O O O O O O O O Be O O Tc O O O O O O O O O O O Tc O O O Tc O O Tc Tc O Be O Tc", "tags": "1111001010010000000001011110000101010010101000101011001100011111111100112221222221112211211212121111121211121212221211212212121212211221211121221111111111111111111111111111111", "positions_angstrom": [[7.027, 4.748, 9.001], [5.121, 2.419, 11.751], [1.321, 0.904, 11.506], [1.12, 9.954, 12.259], [0.617, 8.298, 5.668], [5.634, 7.336, 8.349], [5.332, 4.007, 11.353], [6.863, 6.361, 8.799], [10.236, 9.174, 11.816], [8.092, 10.269, 7.745], [0.619, 5.64, 5.804], [5.028, 8.06, 9.653], [3.835, 1.949, 5.178], [0.667, 4.243, 6.634], [4.625, 6.351, 7.523], [8.202, 0.136, 6.15], [4.425, 3.103, 7.42], [7.179, 9.641, 5.338], [0.771, 4.534, 8.233], [8.822, 2.155, 8.379], [4.677, 1.736, 8.258], [5.674, 4.183, 9.754], [8.435, 2.931, 7.012], [2.523, 8.878, 9.559], [6.657, 4.568, 12.154], [2.918, 6.011, 11.404], [4.053, 1.316, 11.16], [1.352, 7.004, 6.264], [7.817, 1.752, 6.027], [5.42, 7.312, 5.177], [9.778, 3.491, 6.312], [10.384, 9.111, 10.178], [3.579, 0.453, 5.821], [8.216, 2.569, 12.154], [2.006, 3.444, 6.202], [3.825, 8.712, 10.519], [9.753, 10.49, 5.67], [1.272, 7.04, 7.898], [3.447, 7.548, 11.609], [5.799, 8.831, 5.743], [4.292, 10.176, 11.14], [2.869, 7.014, 5.716], [2.685, 1.594, 12.003], [7.788, 0.97, 8.793], [6.238, 1.427, 8.582], [0.658, 9.84, 6.166], [8.203, 4.361, 10.062], [2.009, 0.063, 5.611], [0.015, 6.218, 10.141], [0.725, 9.852, 7.775], [8.113, 0.715, 10.331], [9.062, 10.2, 12.351], [3.978, 0.544, 7.399], [3.627, 3.347, 6.024], [10.486, 6.17, 11.77], [1.446, 0.668, 9.906], [5.976, 8.555, 7.336], [4.214, 4.76, 5.425], [7.401, 4.099, 7.535], [1.518, 5.814, 12.236], [10.092, 7.656, 12.346], [3.882, 1.817, 9.641], [8.175, 4.139, 11.681], [1.152, 5.889, 9.037], [8.932, 1.195, 11.653], [4.043, 4.897, 11.775], [1.144, 9.7, 9.306], [9.372, 5.081, 12.249], [4.566, 9.791, 5.26], [4.319, 6.324, 5.92], [10.464, 1.759, 11.64], [2.556, 5.761, 9.832], [6.773, 3.659, 23.914], [9.361, 1.906, 25.012], [4.11, 8.908, 25.005], [10.321, 1.92, 21.253], [9.363, 8.906, 25.01], [8.214, 0.159, 25.438], [5.364, 5.407, 23.429], [2.642, 5.408, 23.625], [1.527, 3.659, 23.916], [5.258, 5.374, 21.329], [6.486, 7.181, 21.798], [7.846, 0.191, 20.068], [9.36, 5.405, 25.012], [5.404, 3.662, 25.388], [9.062, 8.834, 19.681], [4.04, 3.647, 21.615], [0.154, 7.161, 25.378], [1.295, 7.215, 21.758], [6.535, 3.659, 21.858], [1.527, 7.159, 23.908], [0.764, 0.658, 15.278], [8.212, 3.659, 25.44], [1.369, 5.388, 19.899], [0.153, 3.654, 25.386], [7.55, -0.06, 17.886], [6.509, 0.148, 21.73], [2.659, 3.722, 20.154], [10.033, 7.534, 18.265], [0.95, 8.25, 19.471], [6.776, 7.154, 23.91], [5.312, 8.837, 17.211], [2.64, 1.911, 23.628], [6.508, 8.876, 19.855], [3.86, 1.968, 19.724], [7.913, 7.587, 17.79], [0.115, 1.901, 23.43], [5.298, 1.961, 21.294], [7.894, 5.405, 23.618], [2.887, 6.842, 17.857], [5.361, 1.917, 23.429], [6.777, 0.159, 23.91], [2.64, 8.909, 23.617], [10.37, 8.841, 21.313], [5.403, 0.16, 25.377], [2.694, 0.336, 20.07], [5.088, 8.957, 21.317], [8.214, 7.152, 25.438], [9.413, 6.094, 19.441], [7.889, 1.91, 23.624], [2.963, 7.162, 25.435], [6.895, 5.26, 20.07], [4.11, 1.91, 25.015], [9.184, 7.144, 21.656], [1.524, 0.158, 23.911], [7.373, 9.094, 15.494], [2.963, 0.157, 25.436], [1.211, 3.639, 21.757], [0.112, 8.91, 23.424], [5.404, 7.159, 25.381], [2.651, 7.082, 20.136], [7.704, 7.13, 20.185], [2.963, 3.662, 25.445], [4.112, 5.409, 25.014], [10.353, 5.387, 21.239], [5.363, 8.904, 23.422], [4.05, 7.176, 21.567], [1.276, 0.08, 21.525], [9.156, 3.66, 21.03], [0.119, 5.404, 23.431], [9.202, 0.119, 21.629], [0.154, 0.154, 25.384], [7.886, 8.906, 23.628], [5.53, 0.79, 14.317], [3.518, 8.995, 19.822], [7.707, 6.003, 14.734], [7.546, 3.641, 20.607], [10.029, 3.818, 14.862], [9.548, 1.224, 19.444], [6.147, 5.486, 15.066], [10.474, 2.55, 17.33], [5.884, 3.639, 14.832], [2.662, 5.427, 15.485], [4.03, 0.256, 21.559], [2.489, 4.033, 17.848], [3.886, 5.393, 19.816], [5.456, 1.65, 16.917], [8.401, 1.686, 15.499], [1.293, 2.106, 19.755], [2.722, 9.379, 15.905], [5.107, 6.322, 14.053], [5.067, 2.046, 15.329], [8.104, 4.077, 16.808], [1.5, 0.34, 18.008], [10.55, 8.819, 16.63], [9.241, 3.02, 16.12], [0.415, 5.977, 17.068], [5.736, 5.91, 16.642], [6.974, 8.994, 17.108], [2.118, 5.523, 17.056], [6.972, 2.079, 20.062], [0.256, 1.688, 18.587], [3.395, 2.223, 15.244], [1.288, -0.439, 16.419]]}, "run_times": ["melt and quench of 2 cells with the learned potential PET-MAD, 64 runs (175 atoms): 2,237 to 7,540 s each on 4 vCPUs (AMD EPYC, Intel Xeon).", "r²SCAN relaxation, 126 runs (175 atoms): 213 to 1,659 s each on 16 vCPUs (AMD EPYC, Intel Xeon).", "HSE06 single point, 3 runs (175 atoms): 982 to 1,616 s each on 16 vCPUs (AMD EPYC, Intel Xeon)."]}